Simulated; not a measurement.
{"material": "Fe(110) on MoN-ended MoN(11−20) (δ-MoN structure)", "family": "metal films on conducting carbides and nitrides", "design": {"metal": "Fe(110)", "substrate": "MoN(11-20):MoN"}, "interface": "Fe(110) on MoN-ended MoN(11−20) (δ-MoN structure)", "metal_structure": "bcc", "model": "A clean film on a clean face, at 0 K. It is strained to a common cell with at least six of its atoms to a layer, and never to a smaller one or a multiple of that, even where the two lattices match, so it usually meets the face at many different sites. The work of adhesion is the work to part them, or twice the metal's surface energy if that is less. The contact angle follows from it by the Young–Dupré equation.", "method": "r²SCAN+rVV10 with PAW at 450 eV, in the DFT code. The learned potential PET-MAD searched for the face's reconstruction and the film's placing, and DFT relaxed the lowest that it found, with the ceramic's lower half held and the film's outer layers rigid. There is no dipole correction. Each material's crystal and surface energy, and an insulator's band edges, were calculated once beforehand, and aren't among this design's timed runs.", "check_against_measurements": {"summary": "The work of adhesion was compared with published wetting, mostly read at second hand (Samsonov 1980, Xiao 1996, Nicholas 1998, Frage 2002, and others). Nearly all is of liquid drops, whose works were divided by 0.78, the median ratio of the liquids' measured tensions to the calculated surface energies. Only six pairs on these crystals were scored, too few for a verdict. Changes between Ag, Cu, Co and Ni on TiN were 0.89 J/m² off, against 1.68 for predicting none. The one change of substrate was 2.7 J/m² off, against a single doubtful angle for Co on ZrN, so the least change is supported only for a change of metal. On TiN and TiC, Ag, Cu, Co and Sn came out 0.5 to 1.2 J/m² too high. Pairs that reacted in the laboratory or were disputed were left out, though some are allowed here, such as Co on TiC. The angle was not scored, and the height is unchecked. Those six are all on the rock salt structure. Two that were found later, Cu on Mo₂C and Ag on Ti₂SnC, were missed by 0.1 and 0.2 J/m². The second was calculated to wet fully, so its value is just twice silver's surface energy. The other structures are unchecked, as are films of Sb, Bi and compounds.", "properties": {"work of adhesion": {"bar": "missed, with an error in a change of 1.30 J/m² where at most 0.45 was allowed, on 4 independent changes where 8 were needed", "least_change_taken_as_resolved": "1.5 J/m²"}}}, "known_limit": "The work to part is the strained film's, while the metal's surface energy is the unstrained one. The contact angle, the cap on the work of adhesion and any interface energy therefore mix the two, and may be biased where the strain changes the film's area by over 5%, as it does in this cell. The size of that bias wasn't calculated.", "warnings": ["This face's ending names its highest atoms, or an ionic crystal's highest cation, which needn't make up its whole outer plane.", "PET-MAD has no spin and distorts iron films, so this placing is little better than random. A defect left in the film can lower the work by about 0.25 J/m².", "The pair was screened for reactions by a potential with no spin, which can miss this metal's."], "work_of_adhesion_J_per_m2": 3.89, "work_to_part_J_per_m2": 3.89, "work_to_part_before_sides_relax_J_per_m2": 4.43, "work_to_part_by_PET_MAD_J_per_m2": 4.61, "given_back_as_sides_relax_J_per_m2": {"film": 0.15, "ceramic": 0.38}, "contact_angle_degrees": 68, "metal_surface_energy_J_per_m2": 2.84, "ceramic_surface_energy_mean_of_both_faces_J_per_m2": 2.89, "first_layer_above_highest_ceramic_atom_angstrom": 1.74, "first_layer_to_nearest_ceramic_atom": {"Fe–Mo": {"least_angstrom": 2.46, "mean_angstrom": 2.62, "film_atoms": 18, "film_atoms_near_the_least": 15, "near_means_within_angstrom": 0.35}, "Fe–N": {"least_angstrom": 1.96, "mean_angstrom": 2.39, "film_atoms": 18, "film_atoms_near_the_least": 10, "near_means_within_angstrom": 0.35}}, "in_the_top_angstrom_of_a_cell_of_the_bare_face": "4 N and 4 Mo", "area_angstrom2": 111.6, "film_principal_strains": [0.0603, 0.0149], "angle_as_laid_between_film_shortest_in_plane_bond_and_face_shortest_repeat_degrees": 12.4, "k_mesh": [3, 2, 1], "crystals": ["MoN is indexed in P63mc, with a = 5.723 Å, c = 5.630 Å, as DFT relaxed it. It started from the Crystallography Open Database's entry 1532798, which PET-MAD relaxed first."], "structure_relaxed_by_PET_MAD": {"cell_angstrom": [[-9.913, 0.0, 0.0], [0.0, -11.26, 0.0], [0.0, 0.0, 26.454]], "elements": ["Mo", "Mo", "Mo", "Mo", "N", "N", "N", "N", "N", "N", "N", "N", "Mo", "Mo", "Mo", "Mo", "Mo", "Mo", "N", "N", "N", "N", "N", "N", "Mo", "Mo", "Mo", "Mo", "N", "N", "Mo", "Mo", "Mo", "Mo", "Mo", "Mo", "N", "N", "N", "N", "N", "N", "N", "N", "Mo", "Mo", "Mo", "Mo", "N", "N", "N", "N", "N", "N", "Mo", "Mo", "Mo", "Mo", "Mo", "Mo", "Mo", "Mo", "N", "N", "Mo", "Mo", "Mo", "Mo", "N", "N", "N", "N", "N", "N", "N", "N", "Mo", "Mo", "Mo", "Mo", "N", "N", "N", "N", "Mo", "Mo", "N", "N", "Mo", "Mo", "Mo", "Mo", "Mo", "Mo", "N", "N", "Fe", "Fe", "Fe", "Fe", "Fe", "Fe", "Fe", "Fe", "Fe", "Fe", "Fe", "Fe", "Fe", "Fe", "Fe", "Fe", "Fe", "Fe", "Fe", "Fe", "Fe", "Fe", "Fe", "Fe", "Fe", "Fe", "Fe", "Fe", "Fe", "Fe", "Fe", "Fe", "Fe", "Fe", "Fe", "Fe", "Fe", "Fe", "Fe", "Fe", "Fe", "Fe", "Fe", "Fe", "Fe", "Fe", "Fe", "Fe", "Fe", "Fe", "Fe", "Fe", "Fe", "Fe", "Fe", "Fe", "Fe", "Fe", "Fe", "Fe", "Fe", "Fe", "Fe", "Fe", "Fe", "Fe", "Fe", "Fe", "Fe", "Fe", "Fe", "Fe"], "positions_angstrom": [[-7.475, -2.779, 6.731], [-7.475, -8.408, 6.731], [-2.439, -11.222, 6.731], [-2.439, -5.592, 6.731], [-3.948, -4.278, 6.703], [-3.948, -9.908, 6.703], [-5.965, -1.464, 6.704], [-5.965, -7.094, 6.704], [-2.324, -1.337, 5.5], [-2.324, -6.967, 5.5], [-7.59, -4.153, 5.5], [-7.59, -9.783, 5.5], [-7.416, -11.231, 6.699], [-7.416, -5.601, 6.699], [-2.496, -2.785, 6.699], [-2.496, -8.415, 6.699], [-4.79, -2.896, 7.994], [-4.79, -8.526, 7.994], [-6.64, -4.12, 8.051], [-6.64, -9.75, 8.051], [-3.273, -1.305, 8.051], [-3.273, -6.935, 8.051], [-8.922, -1.385, 6.776], [-8.922, -7.015, 6.776], [-9.874, -5.629, 8.04], [-9.874, -11.259, 8.04], [-0.04, -2.813, 8.04], [-0.04, -8.443, 8.04], [-0.991, -4.2, 6.777], [-0.991, -9.83, 6.777], [-5.124, -0.081, 7.994], [-5.124, -5.71, 7.994], [-2.546, -2.824, 9.38], [-2.546, -8.454, 9.38], [-7.367, -0.009, 9.38], [-7.367, -5.639, 9.38], [-9.088, -4.269, 9.497], [-9.088, -9.899, 9.497], [-0.826, -1.454, 9.497], [-0.826, -7.084, 9.497], [-5.782, -1.454, 9.498], [-5.782, -7.084, 9.498], [-4.131, -4.269, 9.498], [-4.131, -9.899, 9.498], [-2.41, -0.009, 9.615], [-2.41, -5.639, 9.615], [-7.503, -2.824, 9.615], [-7.503, -8.454, 9.615], [-1.661, -4.105, 10.9], [-1.648, -9.735, 10.897], [-8.24, -1.292, 10.935], [-8.262, -6.915, 10.897], [-3.305, -1.507, 10.916], [-3.279, -7.129, 10.904], [-9.801, -2.804, 10.874], [-9.783, -8.427, 10.902], [-4.879, -5.671, 10.891], [-4.895, -11.285, 10.886], [-5.048, -2.849, 10.877], [-4.994, -8.473, 10.888], [-0.098, 0.01, 10.87], [-0.116, -5.616, 10.899], [-6.629, -4.331, 10.919], [-6.618, -9.935, 10.908], [-7.447, -2.831, 12.298], [-7.46, -8.434, 12.258], [-2.428, -11.257, 12.266], [-2.452, -5.63, 12.25], [-4.121, -4.25, 12.348], [-4.069, -9.831, 12.303], [-5.804, -1.395, 12.322], [-5.776, -7.065, 12.356], [-0.823, -1.465, 12.308], [-0.781, -7.032, 12.408], [-9.107, -4.251, 12.384], [-9.056, -9.863, 12.329], [-7.41, -0.013, 12.575], [-7.443, -5.663, 12.509], [-2.505, -2.829, 12.529], [-2.474, -8.421, 12.526], [-6.638, -4.194, 13.776], [-6.489, -9.668, 13.618], [-8.224, -1.531, 13.883], [-8.196, -7.13, 13.876], [-4.934, -2.824, 13.637], [-4.797, -8.417, 13.769], [-3.305, -1.299, 13.82], [-3.283, -6.906, 13.753], [0.125, -5.707, 13.906], [0.013, -11.273, 13.666], [-10.076, -2.924, 13.73], [-9.925, -8.456, 13.841], [-5.01, -11.179, 13.683], [-5.065, -5.648, 13.758], [-1.715, -4.381, 13.807], [-1.526, -9.892, 13.595], [-13.664, -10.266, 15.665], [-12.666, -8.108, 15.187], [-12.618, -5.647, 15.132], [-12.296, -3.238, 15.175], [-11.866, -12.161, 15.212], [-11.147, -9.89, 15.421], [-10.419, -6.707, 16.114], [-9.907, -3.95, 15.876], [-9.282, -12.762, 15.598], [-8.694, -10.293, 15.621], [-8.155, -7.896, 15.655], [-7.291, -5.699, 15.045], [-7.296, -3.166, 15.227], [-6.921, -12.099, 15.168], [-6.211, -9.654, 15.452], [-15.048, -6.733, 15.984], [-14.841, -3.843, 15.757], [-14.212, -12.678, 15.564], [-15.299, -11.073, 17.118], [-14.53, -8.642, 17.113], [-13.978, -5.335, 17.22], [-13.462, -2.95, 17.25], [-12.91, -11.776, 17.277], [-12.28, -9.349, 17.285], [-12.353, -6.933, 17.165], [-11.666, -4.574, 17.131], [-11.106, -2.194, 17.048], [-10.256, -11.195, 17.151], [-9.746, -8.745, 17.101], [-8.878, -5.547, 17.123], [-8.49, -3.016, 17.271], [-7.924, -11.795, 17.262], [-7.412, -9.377, 17.332], [-6.97, -6.894, 17.248], [-6.604, -4.516, 17.131], [-6.092, -2.131, 17.061], [-13.663, -10.494, 18.935], [-13.113, -7.992, 18.935], [-12.562, -5.49, 18.935], [-12.011, -2.988, 18.935], [-11.46, -11.746, 18.935], [-10.91, -9.244, 18.935], [-10.359, -6.741, 18.935], [-9.808, -4.239, 18.935], [-9.257, -12.997, 18.935], [-8.707, -10.494, 18.935], [-8.156, -7.992, 18.935], [-7.605, -5.49, 18.935], [-7.054, -2.988, 18.935], [-6.504, -11.746, 18.935], [-5.953, -9.244, 18.935], [-15.316, -6.741, 18.935], [-14.765, -4.239, 18.935], [-14.214, -12.997, 18.935], [-15.04, -11.12, 20.954], [-14.489, -8.618, 20.954], [-13.939, -6.116, 20.954], [-13.388, -3.614, 20.954], [-12.837, -12.371, 20.954], [-12.286, -9.869, 20.954], [-11.736, -7.367, 20.954], [-11.185, -4.865, 20.954], [-10.634, -2.362, 20.954], [-10.084, -11.12, 20.954], [-9.533, -8.618, 20.954], [-8.982, -6.116, 20.954], [-8.431, -3.614, 20.954], [-7.881, -12.371, 20.954], [-7.33, -9.869, 20.954], [-6.779, -7.367, 20.954], [-6.228, -4.865, 20.954], [-5.678, -2.362, 20.954]]}, "structure_relaxed_by_DFT": {"cell_angstrom": [[-9.913, 0.0, 0.0], [0.0, -11.26, 0.0], [0.0, 0.0, 26.454]], "elements": ["Mo", "Mo", "Mo", "Mo", "N", "N", "N", "N", "N", "N", "N", "N", "Mo", "Mo", "Mo", "Mo", "Mo", "Mo", "N", "N", "N", "N", "N", "N", "Mo", "Mo", "Mo", "Mo", "N", "N", "Mo", "Mo", "Mo", "Mo", "Mo", "Mo", "N", "N", "N", "N", "N", "N", "N", "N", "Mo", "Mo", "Mo", "Mo", "N", "N", "N", "N", "N", "N", "Mo", "Mo", "Mo", "Mo", "Mo", "Mo", "Mo", "Mo", "N", "N", "Mo", "Mo", "Mo", "Mo", "N", "N", "N", "N", "N", "N", "N", "N", "Mo", "Mo", "Mo", "Mo", "N", "N", "N", "N", "Mo", "Mo", "N", "N", "Mo", "Mo", "Mo", "Mo", "Mo", "Mo", "N", "N", "Fe", "Fe", "Fe", "Fe", "Fe", "Fe", "Fe", "Fe", "Fe", "Fe", "Fe", "Fe", "Fe", "Fe", "Fe", "Fe", "Fe", "Fe", "Fe", "Fe", "Fe", "Fe", "Fe", "Fe", "Fe", "Fe", "Fe", "Fe", "Fe", "Fe", "Fe", "Fe", "Fe", "Fe", "Fe", "Fe", "Fe", "Fe", "Fe", "Fe", "Fe", "Fe", "Fe", "Fe", "Fe", "Fe", "Fe", "Fe", "Fe", "Fe", "Fe", "Fe", "Fe", "Fe", "Fe", "Fe", "Fe", "Fe", "Fe", "Fe", "Fe", "Fe", "Fe", "Fe", "Fe", "Fe", "Fe", "Fe", "Fe", "Fe", "Fe", "Fe"], "positions_angstrom": [[-7.475, -2.779, 6.731], [-7.475, -8.408, 6.731], [-2.439, -11.222, 6.731], [-2.439, -5.592, 6.731], [-3.948, -4.278, 6.703], [-3.948, -9.908, 6.703], [-5.965, -1.464, 6.704], [-5.965, -7.094, 6.704], [-2.324, -1.337, 5.5], [-2.324, -6.967, 5.5], [-7.59, -4.153, 5.5], [-7.59, -9.783, 5.5], [-7.416, -11.231, 6.699], [-7.416, -5.601, 6.699], [-2.496, -2.785, 6.699], [-2.496, -8.415, 6.699], [-4.79, -2.896, 7.994], [-4.79, -8.526, 7.994], [-6.64, -4.12, 8.051], [-6.64, -9.75, 8.051], [-3.273, -1.305, 8.051], [-3.273, -6.935, 8.051], [-8.922, -1.385, 6.776], [-8.922, -7.015, 6.776], [-9.874, -5.629, 8.04], [-9.874, -11.259, 8.04], [-0.04, -2.813, 8.04], [-0.04, -8.443, 8.04], [-0.991, -4.2, 6.777], [-0.991, -9.83, 6.777], [-5.124, -0.081, 7.994], [-5.124, -5.71, 7.994], [-2.546, -2.824, 9.38], [-2.546, -8.454, 9.38], [-7.367, -0.009, 9.38], [-7.367, -5.639, 9.38], [-9.088, -4.269, 9.497], [-9.088, -9.899, 9.497], [-0.826, -1.454, 9.497], [-0.826, -7.084, 9.497], [-5.782, -1.454, 9.498], [-5.782, -7.084, 9.498], [-4.131, -4.269, 9.498], [-4.131, -9.899, 9.498], [-2.41, -0.009, 9.615], [-2.41, -5.639, 9.615], [-7.503, -2.824, 9.615], [-7.503, -8.454, 9.615], [-1.655, -4.12, 10.908], [-1.657, -9.759, 10.914], [-8.252, -1.309, 10.92], [-8.263, -6.932, 10.899], [-3.298, -1.493, 10.943], [-3.292, -7.119, 10.94], [-9.827, -2.818, 10.841], [-9.822, -8.447, 10.867], [-4.898, -5.644, 10.877], [-4.884, -11.276, 10.893], [-5.016, -2.829, 10.876], [-5.009, -8.456, 10.892], [-0.086, -0.007, 10.855], [-0.1, -5.631, 10.856], [-6.613, -4.295, 10.937], [-6.607, -9.948, 10.933], [-7.445, -2.826, 12.308], [-7.45, -8.453, 12.253], [-2.449, -11.272, 12.291], [-2.449, -5.635, 12.294], [-4.095, -4.234, 12.316], [-4.091, -9.863, 12.31], [-5.804, -1.422, 12.32], [-5.82, -7.058, 12.301], [-0.828, -1.44, 12.306], [-0.835, -7.062, 12.323], [-9.094, -4.235, 12.312], [-9.067, -9.874, 12.3], [-7.433, -0.026, 12.529], [-7.444, -5.642, 12.498], [-2.482, -2.828, 12.507], [-2.481, -8.461, 12.518], [-6.611, -4.146, 13.85], [-6.544, -9.73, 13.715], [-8.27, -1.529, 13.872], [-8.278, -7.133, 13.753], [-4.88, -2.81, 13.605], [-4.847, -8.422, 13.62], [-3.312, -1.358, 13.865], [-3.331, -6.926, 13.771], [0.096, -5.704, 13.653], [0.086, -11.272, 13.653], [-10.009, -2.863, 13.616], [-9.95, -8.478, 13.627], [-5.064, -11.215, 13.634], [-5.095, -5.644, 13.633], [-1.649, -4.292, 13.86], [-1.583, -9.955, 13.758], [-13.862, -10.291, 15.734], [-13.248, -7.868, 15.588], [-12.743, -5.431, 15.407], [-12.251, -2.958, 15.406], [-11.741, -11.79, 15.481], [-11.17, -9.325, 15.623], [-10.637, -6.834, 15.792], [-10.051, -4.291, 15.738], [-9.435, -12.935, 15.691], [-8.898, -10.34, 15.752], [-8.367, -7.886, 15.59], [-7.655, -5.446, 15.373], [-7.286, -2.947, 15.453], [-6.796, -11.77, 15.543], [-6.227, -9.278, 15.594], [-15.505, -6.821, 15.78], [-15.006, -4.175, 15.737], [-14.367, -12.818, 15.693], [-15.252, -11.12, 17.564], [-14.679, -8.602, 17.576], [-14.094, -6.08, 17.562], [-13.545, -3.571, 17.526], [-12.994, -12.34, 17.568], [-12.472, -9.861, 17.602], [-11.957, -7.392, 17.613], [-11.42, -4.901, 17.568], [-10.852, -2.392, 17.518], [-10.31, -11.143, 17.555], [-9.727, -8.609, 17.584], [-9.138, -6.077, 17.553], [-8.592, -3.596, 17.523], [-8.059, -12.35, 17.569], [-7.506, -9.86, 17.6], [-7.004, -7.378, 17.579], [-6.45, -4.884, 17.561], [-5.885, -2.36, 17.523], [-13.847, -10.508, 19.511], [-13.296, -8.006, 19.511], [-12.745, -5.504, 19.511], [-12.195, -3.002, 19.511], [-11.644, -11.76, 19.511], [-11.093, -9.257, 19.511], [-10.542, -6.755, 19.511], [-9.992, -4.253, 19.511], [-9.441, -13.011, 19.511], [-8.89, -10.508, 19.511], [-8.34, -8.006, 19.511], [-7.789, -5.504, 19.511], [-7.238, -3.002, 19.511], [-6.687, -11.76, 19.511], [-6.137, -9.257, 19.511], [-15.499, -6.755, 19.511], [-14.948, -4.253, 19.511], [-14.398, -13.011, 19.511], [-15.224, -11.134, 21.53], [-14.673, -8.632, 21.53], [-14.122, -6.13, 21.53], [-13.572, -3.628, 21.53], [-13.021, -12.385, 21.53], [-12.47, -9.883, 21.53], [-11.919, -7.381, 21.53], [-11.369, -4.879, 21.53], [-10.818, -2.376, 21.53], [-10.267, -11.134, 21.53], [-9.716, -8.632, 21.53], [-9.166, -6.13, 21.53], [-8.615, -3.628, 21.53], [-8.064, -12.385, 21.53], [-7.513, -9.883, 21.53], [-6.963, -7.381, 21.53], [-6.412, -4.879, 21.53], [-5.861, -2.376, 21.53]]}, "run_times": ["search of a film's placings with PET-MAD (168 atoms): 191 s on 16 vCPUs (AMD EPYC).", "r²SCAN+rVV10 relaxation of a slab (168 atoms): 3,132 s on 60 vCPUs (Intel Xeon).", "r²SCAN+rVV10 relaxation of a slab, 5 runs (72 to 96 atoms): 146 to 2,259 s each on 16 vCPUs (AMD EPYC, Intel Xeon)."]}